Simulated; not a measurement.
{"formula": "TiNbI6", "space_group": "C2/m", "property": "effective masses", "method": {"name": "r²SCAN+U+rVV10 without spin–orbit coupling or phonons, as the bare bands' conductivity masses, averaged over each edge's carriers at 300 K", "program": "The DFT code and BoltzTraP2 26.3.1", "known_error": "We have no test on magnets, whose masses depend strongly on the functional and the U."}, "notes": ["A carrier's mass is the harmonic mean over directions.", "The distance to the next band is the least at one k-point, among the states within 0.1 eV of the edge.", "A density-of-states mass is that of one band with both spins which would hold as many carriers.", "Spin–orbit coupling on its heavy atoms can change the masses markedly.", "The moments are held in their order, which a real crystal may have lost at 300 K. Another order, even of nearly the same energy, can halve or double a heavy mass.", "These masses can depend strongly on the U, and with the same U two codes differed by a quarter in one of our tests. Real carriers in such a crystal may hop as small polarons, which are left out.", "Coordinates of k are in the reciprocal axes of the conventional cell.", "The remaining notes are on the crystal's structure and ground state.", "r²SCAN+U+rVV10 can choose the wrong magnetic order, or give one to a crystal that really has none.", "With a U, an order of the d orbitals can distort a crystal far more than it really does."], "caution": "Some of these results are doubtful; see the notes after them.", "structure": {"cell": {"a": 7.172, "b": 12.38, "c": 13.313, "beta": 90.5}, "sites": [["Ti", "2a", 0, 0, 0], ["Ti", "2c", 0, 0, 0.5], ["Nb", "4i", 0.0038, 0, 0.2473], ["I", "4i", 0.3173, 0, 0.6247], ["I", "4i", 0.323, 0, 0.1204], ["I", "8j", 0.1597, 0.1603, 0.8771], ["I", "8j", 0.1608, 0.1599, 0.3723]], "relaxed_in": "r²SCAN+U+rVV10 (U = 1.4 eV on Ti)", "starting_structure": "a calculated one from the Open Quantum Materials Database"}, "values": {"electron_mass_mₑ": 2.3, "electron_masses_by_direction_mₑ": {"along b": 1.1, "along a": 2.4, "along c": 48}, "electron_density_of_states_mass_mₑ": 1.9, "effective_density_of_conduction_states_at_300_K_per_cm3": 6.5e+19, "conduction_bottom_at": "zone-boundary point k = (0, 1, 0)", "distance_to_the_next_conduction_band_of_its_spin_eV": 0.0, "distance_to_the_conduction_bottom_of_the_other_spin_eV": 0.29, "hole_mass_mₑ": 0.9, "hole_masses_by_direction_mₑ": {"along c": 0.34, "along a": 3.7, "along b": 7.5}, "hole_density_of_states_mass_mₑ": 2.0, "effective_density_of_valence_states_at_300_K_per_cm3": 6.9e+19, "valence_top_at": "zone-boundary point k = (0.5, 0.5, 0)", "distance_to_the_next_valence_band_of_its_spin_eV": 0.02, "distance_to_the_valence_top_of_the_other_spin_eV": 1.08}, "ground_state": {"method": "r²SCAN+U+rVV10", "program": "dft", "energy_above_hull_meV_per_atom": 38, "magnetic_order": "ferrimagnetic"}, "notes_on_the_results": {"notes": ["The gap of these bands, 0.18 eV, is well under HSE06's, 0.99, but HSE06 can overstate the gaps of such compounds, so either may be the nearer.", "The real crystal may be a metal, without these band edges.", "The remaining notes are on the crystal's structure and ground state.", "The crystal's structure is within 0.1 Å of space group P-31m.", "The crystal's relaxation began in space group P-31m with 8 atoms in the primitive cell, and didn't keep that symmetry.", "The crystal has moments on Nb, which has no U, and in our tests on such compounds so narrow a gap in r²SCAN+U+rVV10 was typically a seventh of HSE06's."]}, "run_times": {"this_property": ["r²SCAN+U+rVV10 single point with band energies, 6 runs (16 atoms, 75 k-points, spin-polarised): from 63 s (bands at 34 k-points) to 3.7 min (bands at 320 k-points) on 16 vCPUs (Intel Xeon), summing to 15 min.", "BoltzTraP2, band interpolation and Boltzmann transport (16 atoms, 8 bands, 773 irreducible k-points): 30 s on 4 vCPUs (AMD EPYC).", "Together these used 4.0 vCPU-hours."]}}